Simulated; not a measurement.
{"material": "amorphous Hf₆₀Sc₃₀Al₁₀ oxynitride with 31% N", "family": "amorphous high-κ oxides", "design": {"base": "Hf", "second": "Al", "second_percent": 10, "third": "Sc", "third_percent": 30, "fourth": null, "fourth_percent": 0, "nitrogen": 31}, "nominal_atomic_percent": {"Al": 3.91, "Hf": 23.45, "N": 18.88, "O": 42.03, "Sc": 11.73}, "method": "One cell of this glass, which learned potentials quenched from the melt and DFT then relaxed. One cell's values scatter about the glass's. Springs kept the hot anions from pairing. So fast a quench leaves more disorder than a real glass has, and the composition may really crystallise or unmix. VASP then calculated the cells in r²SCAN+rVV10 at one k-point, without spin. A cell counts as relaxed if no force is over 0.15 eV/Å. A learned potential proposes how the ions follow a strain or a field, and directions in which it slides are pinned. That can leave one cell's modulus a fifth too high. The moduli are Voigt's averages, an upper bound. Neighbours are counted within 1.32 times the cation's usual distance to its three nearest anions, and their means are over the cations. The mean bond length averages each kind of bond's median. The formation energy is from the elements' crystals and molecules, whose runs had their own cutoff and k-meshes, with no correction. The electrons' responses are plain r²SCAN's. The spectrum is of independent electrons on a finer mesh, with the empty bands raised by HSE06's shift. Tauc's line is fitted where α is 30,000 to 200,000 per cm, and no gap is given where it ends well below the cells' lowest transitions. The index is at 633 nm, from ε∞ in a finite field, with that spectrum's dispersion.", "check_against_measurements": {"summary": "Against measurements on dense films and bulk glasses of oxides and oxynitrides, this method's mean error, and its root-mean-square error in a change, were: density 1% low and 5% (45 cases); Young's modulus 18% low and 21% (29 cases); index 1% high and 3% (34 cases); dielectric constant κ 3% low and 37% (76 cases); Tauc gap 13% low and 23% (31 cases, and 1 with no value). Over amorphous materials of all sorts, they were 1% high and 2% for 50 bond lengths, and 1% high and 13% for 53 coordination numbers. No formation energy or thermal conductivity was compared.", "properties": {"density": {"bar": "met", "least_change_taken_as_resolved": "12%"}, "Young's modulus": {"bar": "missed, with an error in a change of 21% (23% among films), against a bar of 11% and 64% for predicting no change", "least_change_taken_as_resolved": "26%"}, "refractive index": {"bar": "missed, with an error in a change of 4.1% among films, against a bar of 3.5% and 19% for predicting no change", "least_change_taken_as_resolved": "7%"}, "dielectric constant κ": {"bar": "missed, with an error in a change of 37% (45% among films), against a bar of 15% and 90% for predicting no change", "least_change_taken_as_resolved": "57%"}, "Tauc gap": {"bar": "missed, with an error in a change of 23%, against a bar of 9% and 39% for predicting no change", "least_change_taken_as_resolved": "26%"}, "mean bond length": {"bar": "missed, with an error in a change of 2.7% among films, against a bar of 2% and 22% for predicting no change", "least_change_taken_as_resolved": "4%"}, "mean coordination number": {"bar": "missed, with an error in a change of 13% (15% among films), against a bar of 10% and 69% for predicting no change", "least_change_taken_as_resolved": "17%"}}}, "atoms_in_the_cell": {"Al": 4, "Hf": 22, "N": 18, "O": 41, "Sc": 12}, "density_g_per_cm3": 7.476, "youngs_modulus_gpa": 126.471, "mean_coordination": 5.5, "mean_bond_length_angstrom": 2.091, "formation_energy_ev_per_atom": -3.032, "static_dielectric_constant": 21.618, "refractive_index": 2.269, "tauc_gap_ev": 3.85, "bulk_modulus_gpa": 118.218, "shear_modulus_gpa": 47.844, "electronic_dielectric_constant": 4.897, "hse06_gap_between_levels_at_gamma_ev": 3.911, "failures": [], "structure_from_the_learned_potential": {"cubic_cell_side_angstrom": 10.683, "positions_angstrom": {"Al": [[4.413, 9.501, 6.735], [3.094, 2.529, 8.318], [8.204, 6.555, 8.669], [8.322, 4.376, 1.485]], "Hf": [[6.279, 1.802, 7.616], [9.045, 0.246, 5.206], [2.721, 4.283, 3.301], [2.017, 7.031, 2.319], [2.652, 5.283, 9.676], [1.381, 3.108, 5.841], [8.417, 1.375, 10.159], [10.316, 6.578, 0.293], [7.499, 3.309, 4.508], [2.002, 6.175, 6.45], [0.37, 10.461, 1.823], [9.436, 3.806, 7.527], [5.03, 7.445, 0.87], [6.179, 1.856, 1.787], [1.554, 9.656, 4.828], [6.079, 4.514, 10.018], [10.467, 8.577, 7.652], [3.241, 2.073, 0.443], [10.437, 5.33, 4.253], [6.747, 9.709, 3.033], [4.731, 10.112, 10.002], [8.04, 9.015, 0.329]], "N": [[6.871, 5.397, 0.965], [5.109, 8.536, 2.779], [3.537, 8.746, 0.47], [1.826, 6.008, 4.195], [4.539, 5.847, 10.082], [7.424, 0.121, 1.282], [2.633, 6.769, 8.32], [10.416, 10.266, 3.737], [0.309, 4.847, 6.316], [2.089, 3.206, 9.738], [1.7, 6.407, 0.356], [7.922, 9.298, 4.673], [5.939, 3.352, 3.188], [3.373, 3.29, 4.907], [1.856, 8.922, 2.94], [3.944, 6.003, 2.554], [6.171, 8.553, 10.096], [8.508, 7.942, 7.49]], "O": [[4.81, 3.197, 8.167], [10.118, 1.298, 0.804], [7.769, 2.806, 0.824], [7.835, 8.151, 2.164], [10.03, 2.292, 9.131], [1.018, 9.878, 8.764], [2.105, 1.629, 7.136], [8.501, 7.163, 10.298], [5.874, 8.462, 6.859], [6.594, 5.825, 8.402], [2.149, 3.33, 1.64], [0.195, 7.533, 9.26], [10.167, 8.825, 1.065], [10.623, 10.282, 6.435], [4.122, 6.191, 6.212], [6.217, 6.319, 4.534], [5.057, 3.032, 0.436], [2.122, 0.595, 1.329], [4.88, 0.496, 6.605], [0.946, 7.921, 6.163], [3.424, 8.811, 5.478], [5.452, 0.59, 3.389], [8.679, 4.472, 3.237], [2.771, 0.452, 4.289], [9.256, 6.893, 4.739], [10.273, 2.168, 6.393], [0.785, 3.543, 3.931], [5.971, 2.768, 5.835], [4.659, 0.604, 1.034], [2.677, 4.18, 7.274], [9.906, 4.589, 0.715], [8.82, 10.15, 9.416], [10.577, 6.614, 2.433], [9.41, 5.28, 8.8], [6.39, 0.517, 9.208], [3.874, 9.122, 8.389], [3.604, 1.09, 9.347], [8.163, 1.565, 4.031], [7.548, 2.916, 8.78], [8.186, 4.296, 6.123], [7.795, 0.56, 6.914]], "Sc": [[0.4, 3.027, 0.278], [9.49, 8.267, 3.293], [7.308, 9.557, 8.012], [2.113, 8.329, 9.595], [7.549, 7.477, 5.633], [4.44, 1.508, 4.837], [3.594, 10.051, 2.405], [4.549, 4.244, 6.335], [4.823, 7.076, 8.256], [5.918, 5.314, 2.787], [0.451, 0.92, 7.961], [4.41, 7.29, 4.369]]}}, "structure_relaxed_by_dft": {"cubic_cell_side_angstrom": 10.679, "positions_angstrom": {"Al": [[4.397, 9.506, 6.722], [3.095, 2.523, 8.323], [8.195, 6.536, 8.673], [8.322, 4.372, 1.46]], "Hf": [[6.275, 1.783, 7.614], [9.032, 0.231, 5.204], [2.742, 4.3, 3.3], [2.013, 7.048, 2.305], [2.65, 5.276, 9.649], [1.405, 3.12, 5.841], [8.426, 1.364, 10.167], [10.309, 6.575, 0.285], [7.489, 3.295, 4.509], [2.014, 6.205, 6.439], [0.382, 10.431, 1.822], [9.442, 3.81, 7.522], [5.02, 7.413, 0.871], [6.172, 1.849, 1.789], [1.533, 9.658, 4.847], [6.085, 4.481, 9.992], [10.439, 8.602, 7.661], [3.24, 2.075, 0.451], [10.418, 5.319, 4.254], [6.752, 9.716, 3.035], [4.714, 10.116, 9.998], [8.036, 9.004, 0.308]], "N": [[6.865, 5.39, 0.945], [5.112, 8.538, 2.783], [3.533, 8.732, 0.483], [1.836, 6.027, 4.19], [4.54, 5.824, 10.066], [7.417, 0.12, 1.255], [2.655, 6.79, 8.315], [10.398, 10.236, 3.734], [0.336, 4.86, 6.315], [2.067, 3.179, 9.726], [1.697, 6.412, 0.337], [7.918, 9.273, 4.674], [5.906, 3.338, 3.204], [3.387, 3.343, 4.931], [1.858, 8.939, 2.939], [3.971, 6.012, 2.547], [6.156, 8.521, 10.044], [8.492, 7.93, 7.496]], "O": [[4.815, 3.18, 8.191], [10.122, 1.273, 0.795], [7.773, 2.793, 0.831], [7.812, 8.161, 2.15], [10.027, 2.304, 9.129], [1.008, 9.9, 8.777], [2.129, 1.634, 7.12], [8.496, 7.153, 10.292], [5.863, 8.472, 6.833], [6.596, 5.801, 8.379], [2.172, 3.364, 1.628], [0.189, 7.537, 9.237], [10.162, 8.793, 1.064], [10.624, 10.301, 6.43], [4.139, 6.204, 6.228], [6.214, 6.302, 4.54], [5.066, 3.02, 0.434], [2.119, 0.617, 1.353], [4.883, 0.502, 6.588], [0.943, 7.943, 6.18], [3.409, 8.801, 5.467], [5.417, 0.572, 3.382], [8.641, 4.468, 3.22], [2.759, 0.471, 4.333], [9.253, 6.882, 4.744], [10.283, 2.187, 6.404], [0.802, 3.549, 3.928], [5.98, 2.789, 5.852], [4.649, 0.604, 1.034], [2.691, 4.196, 7.311], [9.909, 4.583, 0.722], [8.813, 10.14, 9.402], [10.58, 6.594, 2.436], [9.418, 5.276, 8.81], [6.364, 0.493, 9.193], [3.873, 9.141, 8.379], [3.593, 1.087, 9.349], [8.118, 1.535, 4.016], [7.542, 2.905, 8.774], [8.218, 4.314, 6.09], [7.795, 0.547, 6.914]], "Sc": [[0.397, 3.012, 0.283], [9.462, 8.248, 3.287], [7.271, 9.531, 8.01], [2.101, 8.34, 9.585], [7.546, 7.45, 5.646], [4.435, 1.526, 4.841], [3.606, 10.052, 2.427], [4.569, 4.27, 6.376], [4.83, 7.094, 8.273], [5.951, 5.301, 2.786], [0.47, 0.943, 7.967], [4.422, 7.281, 4.365]]}}, "run_times": ["melt and quench on the learned potential PET-MAD-S 1.6 (with VASP's single points, to correct its pressure), 6 runs (97 to 102 atoms): 6,272 to 10,957 s each on 4 vCPUs (AMD EPYC).", "r²SCAN+rVV10 relaxation in VASP, 6 runs (97 to 102 atoms): 461 to 1,361 s each on 16 vCPUs (AMD EPYC, Intel Xeon).", "r²SCAN response to a field in VASP, 4 runs (97 to 102 atoms): 1,073 to 2,020 s each on 16 vCPUs (AMD EPYC, Intel Xeon).", "r²SCAN+rVV10 force constants in VASP, 4 runs (97 to 102 atoms): 679 to 1,096 s each on 16 vCPUs (AMD EPYC).", "r²SCAN+rVV10 elastic constants in VASP, 6 runs (97 to 102 atoms): 967 to 1,758 s each on 16 vCPUs (AMD EPYC, Intel Xeon).", "HSE06 levels in VASP, 4 runs (97 to 102 atoms): 186 to 407 s each on 16 vCPUs (Intel Xeon).", "r²SCAN optical spectrum in VASP, 4 runs (97 to 102 atoms): 547 to 1,031 s each on 16 vCPUs (AMD EPYC, Intel Xeon)."]}